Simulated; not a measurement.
{"material": "amorphous Ga₂₇Ge₅Te₄₇Se₂₁", "nominal_atomic_percent": {"Ga": 27.0, "Ge": 5.0, "Se": 21.0, "Te": 47.0}, "how_its_cells_were_made": "A learned potential (a NEP) cooled 6 melts of about 100 atoms (starting temperature 1200 K) at 0.7 K/ps, under 0.3 GPa, and another, PET-MAD, annealed them. VASP, in r²SCAN+rVV10 without spin, then relaxed each glass's atoms and volume at 0 K. The melts were cooled under a load, which was chosen to bring six trial glasses near their measured densities. So fast a quench leaves more disorder than a real glass has, and the composition may really crystallise or unmix.", "cell": "Number 2 of 6. One cell's values scatter about the glass's.", "atoms_in_the_cell": {"Ga": 28, "Ge": 5, "Se": 21, "Te": 48}, "structure": {"method": "A learned potential's quench, last relaxed in r²SCAN+rVV10 by our DFT code.", "cubic_cell_side_angstrom": 14.76, "positions_angstrom": {"Ga": [[6.58, 7.43, 10.41], [11.52, 9.59, 2.08], [11.84, 8.32, 6.0], [14.5, 10.33, 12.98], [14.03, 10.99, 4.35], [14.12, 5.87, 7.99], [11.35, 11.83, 6.94], [0.25, 2.77, 11.17], [1.08, 2.66, 7.24], [6.18, 4.67, 2.99], [8.49, 6.45, 0.76], [11.67, 11.48, 13.88], [2.98, 9.74, 14.5], [9.19, 13.57, 9.17], [0.84, 3.9, 0.1], [2.98, 10.14, 2.91], [3.1, 6.24, 2.19], [7.13, 0.63, 2.57], [7.81, 0.72, 13.36], [3.75, 10.98, 10.58], [6.51, 14.46, 6.25], [14.05, 0.98, 14.7], [9.69, 4.04, 3.23], [11.76, 4.62, 6.06], [8.69, 9.04, 7.78], [10.58, 0.46, 0.07], [11.88, 8.06, 13.33], [4.81, 12.78, 1.06]], "Ge": [[14.44, 14.35, 5.92], [2.88, 13.1, 7.81], [8.89, 4.17, 9.82], [3.1, 1.5, 13.92], [1.84, 8.2, 10.79]], "Se": [[1.52, 4.99, 7.66], [7.78, 2.99, 2.16], [11.05, 12.11, 9.27], [8.1, 14.47, 4.52], [5.15, 13.02, 13.47], [0.85, 12.81, 4.58], [4.07, 8.43, 1.47], [12.77, 6.34, 11.77], [12.9, 8.16, 0.73], [0.34, 1.76, 5.15], [9.83, 10.57, 0.48], [13.83, 11.65, 0.14], [1.32, 1.68, 1.06], [2.51, 11.75, 1.09], [4.59, 4.59, 1.19], [13.19, 10.26, 6.61], [12.23, 10.06, 11.98], [12.15, 11.64, 3.07], [12.32, 4.29, 8.47], [12.36, 0.57, 1.58], [8.37, 14.25, 0.68]], "Te": [[0.02, 13.75, 13.15], [3.81, 9.2, 8.6], [3.82, 14.71, 5.88], [0.8, 9.0, 3.7], [3.59, 6.52, 4.79], [8.46, 6.06, 11.77], [13.79, 1.96, 8.86], [4.45, 7.47, 11.95], [10.1, 8.45, 4.07], [13.57, 6.41, 5.42], [9.22, 8.46, 13.7], [8.96, 10.95, 5.9], [6.54, 11.32, 2.35], [0.37, 13.89, 8.43], [7.17, 12.43, 7.78], [2.93, 4.19, 13.26], [1.76, 0.71, 11.63], [7.06, 7.14, 2.81], [0.6, 5.61, 1.95], [4.84, 4.09, 5.12], [6.63, 5.34, 13.97], [4.43, 13.37, 9.84], [6.31, 3.26, 10.27], [10.8, 7.65, 8.31], [5.01, 10.4, 12.84], [5.59, 1.41, 12.24], [11.29, 13.79, 12.61], [7.64, 9.74, 10.03], [11.88, 14.11, 5.76], [4.61, 0.4, 2.18], [10.81, 5.47, 1.47], [7.14, 1.99, 7.62], [10.34, 2.31, 11.07], [9.72, 1.09, 7.93], [1.09, 10.92, 10.76], [1.08, 8.16, 13.56], [13.78, 7.78, 9.87], [13.49, 3.25, 13.3], [7.27, 7.23, 6.28], [9.55, 2.69, 13.72], [4.81, 11.12, 4.51], [3.49, 1.85, 7.96], [9.14, 4.94, 5.75], [2.32, 10.74, 6.81], [11.2, 2.54, 4.68], [5.88, 5.98, 8.32], [2.05, 4.58, 10.6], [8.58, 13.37, 11.83]]}}, "density": {"method": "The volume that VASP's r²SCAN+rVV10 gave after the learned potential's quench.", "known_error": "It was about 4% under the measured density in 32 chalcogenide glasses and films.", "g_per_cm3": 5.22}, "thermal_conductivity": {"method": "Calculated by the harmonic theory of Allen and Feldman, in r²SCAN+rVV10 without spin, by our plane-wave PAW DFT code. That relaxed the cell's atoms again at its volume, to 0.003 eV/Å, and found its force constants by perturbation theory, at 420 eV and Γ. They were interpolated to 4×4×4 wavevectors. The long-ranged forces of the Born charges are left out in this cell, where the filled and empty levels at that k-point, which may be a defect's, lie within 0.5 eV, and the levels there are smeared by 0.05 eV. A mode's diffusivity sums its couplings to the others by the heat flux, and we gave that sum's delta function a Gaussian's standard deviation of 0.35 meV, which is four spacings of the lower half of the modes. The modes have Bose–Einstein statistics, and the structure is frozen at every temperature. Anharmonicity, the long free paths of sound waves, any electrons' heat and a film's interfaces are left out.", "known_error": "It usually reads low, and it failed its check on changes. For about 35 chalcogenide glasses and films at room temperature, it gave a median of about 0.75 of the measured value, and 0.6 to 1.15 for eight in ten. Most bulk selenides read about 0.7, as did Ge₂Sb₂Te₅, the best-measured film, while one laboratory's films and two Te-rich glasses mostly read high. It followed the changes among bulk Ge–Ga–Se glasses, but among like tellurides it did worse than assuming none. Other temperatures are unchecked, and many such glasses soften or crystallise below 600 K.", "at_300_k_w_per_m_k": 0.143, "along_x_y_and_z_at_300_k_w_per_m_k": [0.141, 0.146, 0.144], "by_temperature_w_per_m_k": {"100 K": 0.132, "150 K": 0.139, "200 K": 0.141, "250 K": 0.143, "300 K": 0.143, "400 K": 0.144, "500 K": 0.145, "600 K": 0.145}}, "run_times": ["r²SCAN+rVV10 relaxation, perturbation theory and Allen–Feldman sums in our DFT code (102 atoms): 4,175 s on 16 vCPUs (AMD EPYC)."]}